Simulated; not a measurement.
{"formula": "Mg2(OH)3Cl", "space_group": "Pnma", "property": "relaxed structure and formation energy", "method": {"name": "r²SCAN", "program": "dft", "known_error": "On oxides and halides in our tests, it missed measured formation enthalpies by 0.07 eV per atom and volumes by 1% on average. Its competing phases and elements may have used any of our builds. Put on one zero, their energies agreed within 0.13 meV per atom in nine of ten, but about one magnetic run in fifty ended in another state."}, "notes": ["A learned potential took the relaxation's first steps, and DFT finished it. No distortion of lower symmetry was looked for, except any that an order of spins or orbitals brings, so the crystal may be unstable against one.", "The hull is built from a list of measured and predicted phases of these elements, in the same method. Most of those were relaxed by a learned potential and then loosely by DFT, which in a few left the potential's cell as it was.", "The formation energy leaves out zero-point energy, which matters with so much hydrogen.", "A label such as Mg1 counts that element's sites, in the structure's order.", "The formation energy is relative to hcp Mg, O₂ molecules, H₂ molecules and Cl₂ molecules.", "Our list of phases has no other structure of this formula, so none was compared.", "The gap in r²SCAN is typically 20 to 30% too narrow, by our tests."], "values": {"formation_energy_eV_per_atom": -1.966, "energy_above_hull_meV_per_atom": 0, "cohesive_energy_eV_per_atom": 4.22, "band_gap_eV": 5.8, "gap_is_direct": true, "least_direct_gap_eV": 5.8, "density_g_per_cm3": 2.28, "volume_Å3_per_atom": 10.93, "magnetic_order": "none", "dimensions_of_bonding": 3, "is_polar": false, "nearest_neighbours_Å": {"O–H": 0.96, "Mg–O": 2.05, "H–Cl": 2.29}, "neighbours": {"Mg1": "4 O (2 at 2.05 and 2 at 2.06 Å) and 2 Cl at 2.62 Å [MgO₄Cl₂ octahedron, angles 81 to 99°]", "Mg2": "5 O (3 at 2.07 and 2 at 2.08 Å) and 1 Cl at 2.69 Å [MgO₅Cl octahedron, angles 80 to 103°]", "O1 and O2": "1 H at 0.96 Å and 3 Mg at 2.05 to 2.08 Å", "H1 and H2": "1 O at 0.96 Å, facing 1 Cl at 2.29 to 2.31 Å (O–H···Cl 154 to 160°)", "Cl": "3 H (2 at 2.29 and 1 at 2.31 Å) (bonded to other atoms) and 3 Mg (2 at 2.62 and 1 at 2.69 Å)"}, "shortest_distances_of_other_pairs_Å": {"Mg–Mg": 3.09}, "lowest_mixture_of_other_formulas": [{"formula": "Mg(OH)2", "space_group": "P-3m1", "share_of_atoms": 0.556, "formation_energy_eV_per_atom": -1.871, "structure_is_from": "the Materials Project"}, {"formula": "Mg(OH)Cl", "space_group": "P2_1/c", "share_of_atoms": 0.444, "formation_energy_eV_per_atom": -2.037, "structure_is_by_analogy": true}], "energy_above_that_mixture_meV_per_atom": -21}, "measured": ["Measured on (Mg(OH)2)3MgCl2 (phase not stated): formation enthalpy -3462.2 kJ/mol (298 K)."], "structure": {"cell": {"a": 6.229, "b": 6.881, "c": 9.184}, "sites": [["Mg", "4a", 0, 0, 0], ["Mg", "4c", 0.2027, 0.25, 0.2433], ["O", "4c", 0.1793, 0.25, 0.0182], ["O", "8d", 0.0498, 0.5561, 0.7833], ["H", "4c", 0.3161, 0.25, 0.9694], ["H", "8d", 0.066, 0.0553, 0.7208], ["Cl", "4c", 0.1864, 0.25, 0.5361]], "relaxed_in": "r²SCAN", "before_relaxation": {"source": "a guess, made by putting other elements into another crystal's structure, and relaxing or resizing it with learned potentials", "space_group": "Pnma", "cell": {"a": 6.232, "b": 6.903, "c": 9.19}, "sites": [["Mg", "4a", 0, 0, 0], ["Mg", "4c", 0.2065, 0.25, 0.2422], ["O", "4c", 0.1794, 0.25, 0.0168], ["O", "8d", 0.0461, 0.5569, 0.7831], ["H", "4c", 0.3156, 0.25, 0.9675], ["H", "8d", 0.0615, 0.0536, 0.72], ["Cl", "4c", 0.1872, 0.25, 0.5357]]}}, "notes_on_the_results": {"notes": ["Through its 4 O and 2 Cl, Mg1 shares edges with 6 Mg. Through its 5 O and 1 Cl, Mg2 shares edges with 6 Mg.", "The relaxed crystal is itself among the listed phases, one built by analogy with a form of Cd₂O₃H₃Cl.", "No moments survive from a start with parallel spins.", "The band gap is direct, at Γ."]}, "run_times": {"relaxation_and_ground_state": ["The learned potential PET-MAD, first guess at the structure, which DFT may not use (36 atoms): 12 s on 4 vCPUs (Intel Xeon).", "r²SCAN single point (36 atoms, 24 k-points, spin-polarised): 53 s on 4 vCPUs (Intel Xeon).", "r²SCAN single point (36 atoms, 96 k-points): 8 s on 16 vCPUs (Intel Xeon).", "r²SCAN relaxation (36 atoms, 24 k-points, 4 steps): 9 s on 16 vCPUs (Intel Xeon).", "r²SCAN single point with band energies, 2 runs (36 atoms, 24 k-points): 9 s (bands at 15 k-points) and 16 s (bands at 52 k-points) on 16 vCPUs (Intel Xeon).", "r²SCAN single point with band energies (36 atoms, 24 k-points, bands at 6 k-points): 18 s on 4 vCPUs (Intel Xeon).", "Together these used 17 vCPU-minutes."]}}